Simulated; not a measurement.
{"formula": "Sc6Te3Se2S", "space_group": "C2/m", "property": "plasma frequency and Fermi velocity", "method": {"name": "r²SCAN", "program": "The DFT code and BoltzTraP2 26.3.1", "known_error": "In our tests on 28 metals, its plasma frequencies missed the measured ones by 13% in the median and were mostly too high, most of all in the magnets Fe and FeSn, at 1.7 and 2.6 times the measured."}, "notes": ["BoltzTraP2 interpolated the bands from 1810 irreducible k-points. The sums over the Fermi surface are at 300 K, without spin–orbit coupling. The plasma frequency is Drude's, unscreened. All electrons are taken to have one mean free path λ, which isn't calculated. Correlations that make electrons heavier are left out."], "caution": "Some of these results are doubtful; see the notes after them.", "structure": {"cell": {"a": 6.865, "b": 11.898, "c": 6.965, "beta": 109}, "sites": [["Sc", "4i", 0.2702, 0, 0.7125], ["Sc", "8j", 0.2193, 0.3495, 0.7071], ["Te", "2a", 0, 0, 0], ["Te", "4g", 0, 0.3268, 0], ["Se", "4h", 0, 0.1658, 0.5], ["S", "2d", 0, 0.5, 0.5]], "relaxed_in": "r²SCAN", "starting_structure": "a calculated one from the Alexandria database"}, "values": {"plasma_frequency_eV": 0.76, "rms_fermi_velocity_1e5_m_per_s": 2.05, "resistivity_times_mean_free_path_1e-16_ohm_m2": 218, "lowest_plasma_frequency_eV": 0.5, "highest_plasma_frequency_eV": 1.01, "resistivity_times_mean_free_path_along_best_axis_1e-16_ohm_m2": 142, "resistivity_times_mean_free_path_along_worst_axis_1e-16_ohm_m2": 386}, "ground_state": {"method": "r²SCAN", "program": "dft", "energy_above_hull_meV_per_atom": 38, "magnetic_order": "none"}, "notes_on_the_results": {"notes": ["The plasma frequency is 1.01 eV at 6° from a, 0.69 along b and 0.50 at 6° from the normal to the ab plane, with a root mean square of 0.76. On their own k-mesh, these sums have 0.12 states per eV and atom at the Fermi level.", "The resistivity times λ is 142 × 10⁻¹⁶ Ω m² along a, 242 along b and 386 normal to the ab plane, with a harmonic mean of 218.", "In this method it has few carriers, whose number rests on a slight overlap of the bands, so these figures are only rough.", "The remaining notes are on the crystal's structure and ground state.", "The ground state's bands, in r²SCAN, touch or overlap only slightly, and that functional can close a real gap."]}, "run_times": {"this_property": ["r²SCAN single point with band energies, 7 runs (12 atoms, 192 k-points): from 19 s (bands at 94 k-points) to 68 s (bands at 1,810 k-points) on 16 vCPUs (AMD EPYC), summing to 3.6 min.", "BoltzTraP2, band interpolation and Boltzmann transport, 4 runs (12 atoms, 5 bands): from 3 s (94 irreducible k-points) to 17 s (1,810 irreducible k-points) on 4 vCPUs (AMD EPYC), summing to 27 s.", "Together these used 59 vCPU-minutes."]}}